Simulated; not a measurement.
{"formula": "SrSn(PO4)2", "space_group": "C2/c", "property": "Seebeck coefficient against doping and temperature", "of": {"carriers": "holes"}, "method": {"name": "Boltzmann equation at a constant relaxation time, on r²SCAN's bands with spin–orbit coupling", "program": "The DFT code and BoltzTraP2 26.3.1"}, "notes": ["BoltzTraP2 interpolated the bands from 168 k-points that symmetry leaves distinct, and misses further points near the edges by about 1 meV.", "Each mass is that of one parabolic band with as many holes and the same conductivity or Seebeck coefficient.", "The values without an axis are for grains of all orientations side by side. In so low a symmetry the axes are the conductivity's principal ones, which are found anew at each doping and temperature.", "While one sign of carrier conducts, the coefficient depends on how the relaxation time changes with energy, and not on its length. The second set of values has scattering in proportion to the density of states, which in doped crystals missed measurements by more, nearly always falling short, and sometimes had the wrong sign.", "Doping only moves the Fermi level in the static crystal's bands, which is crude at 10²¹ per cm³. Phonon drag and polarons are left out, and whether the crystal can be so doped or so heated isn't calculated.", "The remaining notes are on the crystal's structure and ground state.", "The gap in r²SCAN is typically 20 to 30% too narrow, by our tests."], "caution": "Some of these results are doubtful; see the notes after them.", "values": {"net_doping_per_cm3": [1e+18, 1e+19, 1e+20, 1e+21], "seebeck_coefficient_microvolt_per_K": {"300 K": [621, 423, 233, 93], "600 K": [727, 529, 333, 155], "900 K": [782, 584, 386, 196]}, "seebeck_coefficient_with_scattering_by_density_of_states_microvolt_per_K": {"300 K": [555, 358, 170, 21], "600 K": [649, 451, 255, 77], "900 K": [709, 510, 313, 124]}, "seebeck_coefficient_by_axis_microvolt_per_K": {"best conducting": {"300 K": [620, 422, 232, 87], "600 K": [718, 519, 323, 141], "900 K": [768, 570, 372, 180]}, "second": {"300 K": [627, 430, 241, 110], "600 K": [745, 546, 351, 173], "900 K": [797, 599, 401, 209]}, "third": {"300 K": [605, 408, 215, 56], "600 K": [707, 509, 314, 148], "900 K": [787, 589, 392, 212]}}, "conductivity_over_relaxation_time_1e18_per_ohm_m_s": {"300 K": [0.012, 0.12, 1.1, 9.4], "600 K": [0.0089, 0.088, 0.87, 7.4], "900 K": [0.0063, 0.063, 0.62, 5.5]}, "conductivity_over_relaxation_time_by_axis_1e18_per_ohm_m_s": {"best conducting": {"300 K": [0.019, 0.19, 1.8, 15], "600 K": [0.014, 0.14, 1.3, 11], "900 K": [0.0093, 0.093, 0.91, 7.8]}, "second": {"300 K": [0.012, 0.12, 1.2, 11], "600 K": [0.01, 0.1, 1.0, 9.1], "900 K": [0.0078, 0.078, 0.77, 7.1]}, "third": {"300 K": [0.0042, 0.041, 0.4, 2.4], "600 K": [0.0026, 0.026, 0.25, 1.9], "900 K": [0.0018, 0.018, 0.18, 1.5]}}, "fermi_level_below_the_valence_band_top_eV": {"300 K": [-0.12, -0.06, 0.0, 0.11], "600 K": [-0.31, -0.19, -0.07, 0.07], "900 K": [-0.53, -0.36, -0.18, 0.02]}, "conductivity_mass_in_electron_masses": {"300 K": [2.4, 2.4, 2.5, 3.0], "600 K": [3.2, 3.2, 3.2, 3.8], "900 K": [4.5, 4.5, 4.5, 5.2]}, "seebeck_mass_in_electron_masses": {"300 K": [2.7, 2.7, 2.7, 3.3], "600 K": [3.0, 3.1, 3.1, 3.2], "900 K": [3.1, 3.1, 3.1, 3.1]}, "highest_power_factor_over_relaxation_time_1e10_W_per_m_K2_s": {"300 K": 8.2, "600 K": 18, "900 K": 21}, "doping_at_that_power_factor_per_cm3": {"300 K": 8e+20, "600 K": 9e+20, "900 K": 1e+21}, "seebeck_coefficient_at_that_power_factor_microvolt_per_K": {"300 K": 104, "600 K": 166, "900 K": 196}, "gap_of_these_bands_eV": 4.68}, "structure": {"cell": {"a": 16.746, "b": 5.24, "c": 8.133, "beta": 115.98}, "sites": [["Sr", "4e", 0, 0.6796, 0.25], ["Sn", "4c", 0.25, 0.25, 0], ["P", "8f", 0.1416, 0.2383, 0.258], ["O", "8f", 0.0513, 0.2801, 0.1012], ["O", "8f", 0.1416, 0.0197, 0.8544], ["O", "8f", 0.1584, 0.459, 0.3983], ["O", "8f", 0.2209, 0.2297, 0.2127]], "relaxed_in": "r²SCAN", "starting_structure": "a measured one from the Crystallography Open Database"}, "ground_state": {"method": "r²SCAN", "program": "dft", "energy_above_hull_meV_per_atom": 0, "magnetic_order": "none"}, "notes_on_the_results": {"notes": ["The bands have a gap of 4.68 eV, against a gap of 4.68 eV without spin–orbit coupling.", "Within 0.3 eV of their top, the valence bands have maxima at the zone-boundary point k = (1, 0, 0) (one valley), at the zone-boundary point k = (0, 0, 0.5) (one valley, 0.11 eV lower) and at the zone-boundary point k = (1, 0, 0) (one valley, 0.22 eV lower). Here k is in the reciprocal axes of the conventional cell. Valleys with a barrier of under 15 meV between them count as one.", "The highest power factor is sought among the dopings of 10¹⁷ to 10²¹ per cm³ that give the coefficient the carriers' own sign, and leave the Fermi level within 0.5 eV of the gap. At 900 K it is still rising at one of those limits."], "on_the_method": {"known_error": "In our only tests with gaps over 1 eV in r²SCAN, on three oxides and TiCoSb, whose gaps reach 2.2 eV, it fell short of all 14 measured coefficients, typically by a third."}}, "run_times": {"this_property": ["r²SCAN+SOC single point with band energies, 3 runs (24 atoms, 36 k-points): from 36 s (bands at 40 k-points) to 68 s (bands at 127 k-points) on 16 vCPUs (AMD EPYC), summing to 2.4 min.", "BoltzTraP2, band interpolation and Boltzmann transport (24 atoms, 14 bands, 168 irreducible k-points): 5 s on 4 vCPUs (Intel Xeon).", "BoltzTraP2, band interpolation and search for valleys (24 atoms, 14 bands, 168 irreducible k-points): 2 s on 4 vCPUs (Intel Xeon).", "Together these used 38 vCPU-minutes."]}}